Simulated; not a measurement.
{"formula": "CoSbTe", "space_group": "P2/m", "property": "magnetic ground state among collinear orders", "method": {"name": "r²SCAN", "program": "dft", "known_error": "On metals of V to Ni other than oxides and halides in our tests, it told rightly whether a magnet has a net moment or is an antiferromagnet in 82 of 96, made strong magnets' net moments 14% too large on average, and gave moments to 13 of 22 that have no magnetic order. Its competing phases and elements may have used any of our builds. Put on one zero, their energies agreed within 0.13 meV per atom in nine of ten, but about one magnetic run in fifty ended in another state."}, "notes": ["The moments are spins alone, and a site's is that within a sphere whose radius is about 0.4 of its atom's shortest bond.", "A label such as Co1 counts that element's sites, in the structure's order.", "The values with spin–orbit coupling rest on a further run, with no atom moved and the spins started along c. All the others leave it out.", "The polarisation is averaged over about 0.1 eV.", "Moments that are too large can reverse the polarisation's sign, as they do in iron.", "In our tests r²SCAN made most magnetic metals' net moments too large, a few by over half. A weak moment can be several times too large, and even a large one may not be real."], "caution": "Some of these results are doubtful; see the notes after them.", "values": {"magnetic_order": "ferromagnetic", "kind_of_order_is_decided_in_this_method": true, "net_moment_μB_per_formula_unit": 0.21, "magnetisation_T": 0.039, "site_moments_μB": {"Co1": 0.58}, "spin_polarisation_at_fermi_level_percent": 47, "with_spin_orbit": {"sizes_of_spin_moments_μB": {"Co": {"from": 0.0, "to": 0.53}}, "net_spin_moment_μB_per_formula_unit": 0.18}, "without_it_on_the_same_k_points": {"sizes_of_spin_moments_μB": {"Co": {"from": 0.0, "to": 0.54}}, "net_spin_moment_μB_per_formula_unit": 0.18}, "list_of_orders": [{"order": "parallel spins", "energy_meV_per_magnetic_atom": 0}, {"order": "spins opposed in all of the Co1–Co1 pairs at 5.28 Å and all at 6.23 Å (0.5 μB on Co)", "energy_meV_per_magnetic_atom": 6.8}, {"order": "spins opposed in none of the Co1–Co1 pairs at 5.28 Å and all at 6.23 Å", "energy_meV_per_magnetic_atom": 8.1}, {"order": "spins opposed in all of the Co1–Co1 pairs at 5.28 Å and half at 6.23 Å", "energy_meV_per_magnetic_atom": 14.6}]}, "structure": {"cell": {"a": 5.298, "b": 3.809, "c": 6.235, "beta": 90.94}, "sites": [["Co", "1a", 0, 0, 0], ["Co", "1h", 0.5, 0.5, 0.5], ["Sb", "2m", 0.2175, 0, 0.6359], ["Te", "2n", 0.2785, 0.5, 0.143]], "relaxed_in": "r²SCAN", "starting_structure": "a calculated one from the Materials Project"}, "ground_state": {"method": "r²SCAN", "program": "dft", "energy_above_hull_meV_per_atom": 42}, "notes_on_the_results": {"notes": ["By their coarse meshes of k-points, the list's energies can be several meV off.", "The crystal lies 42 meV per atom above another structure of this formula, one built by analogy with a form of FeSbTe, in space group P2_1/c.", "This is the lowest state found from 15 collinear starts. The list's distances and energies, per magnetic atom, are from rougher runs with fewer k-points, on the structure relaxed from parallel spins. With the full k-points, and relaxed only where that promised a gain, the best other state lies 11.3 meV per magnetic atom higher. The list leaves out further states, from +14.9 up. The atoms that count as magnetic here are half of the Co."]}}